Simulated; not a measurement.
{"formula": "Sc3Au4Al2", "space_group": "C2/m", "property": "Mössbauer parameters", "of": {"nucleus": "197Au"}, "method": {"name": "r²SCAN", "program": "dft", "known_error": "Those of linear gold(I) were 11 to 38% too small, and those of square-planar gold(III) up to 1.9 mm/s off, most of all where the measured one is near zero."}, "notes": ["Spin–orbit coupling is left out, which can move the gradients at and beside Au. In our tests it moved some heavy elements' by next to nothing, and Bi's in Bi₂Se₃ by over half.", "The line was fitted to shifts from −1.47 to +2.45 mm/s, so one outside that range may be further off."], "values": {"sites": {"Au1": {"isomer_shift_mm_per_s": null, "quadrupole_splitting_mm_per_s": 2.89, "Vzz_1e21_V_per_m2": 27.0, "asymmetry": 0.19, "Vzz_axis": "towards a neighbouring Al"}, "Au2": {"isomer_shift_mm_per_s": null, "quadrupole_splitting_mm_per_s": 4.17, "Vzz_1e21_V_per_m2": 39.3, "asymmetry": 0.04, "Vzz_axis": "at 85° to its shortest bond (to Al)"}}}, "structure": {"cell": {"a": 10.206, "b": 4.453, "c": 8.386, "beta": 118.94}, "sites": [["Sc", "2a", 0, 0, 0], ["Sc", "4i", 0.3468, 0, 0.3139], ["Au", "4i", 0.0716, 0, 0.394], ["Au", "4i", 0.2819, 0, 0.928], ["Al", "4i", 0.3551, 0, 0.6828]], "relaxed_in": "r²SCAN", "starting_structure": "a calculated one from the Alexandria database"}, "ground_state": {"method": "r²SCAN", "program": "dft", "energy_above_hull_meV_per_atom": 44, "magnetic_order": "none"}, "notes_on_the_results": {"notes": ["The parameters are for atoms at rest. Velocities are for the γ ray of 77.3 keV. The splitting has the sign of eQVzz, for the ground level's tabulated quadrupole moment Q of +547 mb (Stone, IAEA, INDC(NDS)-0833, 2021). A site's number counts its element's sites in the structure's order.", "At Au1 the isomer shift comes out as +4.77 mm/s.", "At Au2 the isomer shift comes out as +5.15 mm/s.", "By Löwdin's projections in the DFT code, Au1's d orbitals hold 9.57 electrons, and dxy + dx²−y² − (dxz + dyz)/2 − dz² is −0.03, with z along the axis of Vzz; Au2's d orbitals hold 9.58 electrons, and dxy + dx²−y² − (dxz + dyz)/2 − dz² is −0.05, with z along the axis of Vzz. These counts move charge from anions to cations, so they compare only between sites with like neighbours, and to about 0.03 electron. A positive imbalance makes Vzz more positive, but uneven p orbitals, which aren't counted, often outweigh it.", "The isomer shift is against a source in Pt, from the density at the nucleus by a straight line that is fitted to the measured shifts of 12 sites. It misses those by nearly a fifth of their range, so the shift isn't given as a value."]}, "run_times": {"this_property": ["r²SCAN single point with electric field gradients (9 atoms, 2,592 k-points): 32 s on 16 vCPUs (Intel Xeon).", "r²SCAN single point with electric field gradients on a coarser k-mesh as a check (9 atoms, 1,176 k-points): 70 s on 4 vCPUs (Intel Xeon).", "r²SCAN single point (9 atoms, 576 k-points): 14 s on 16 vCPUs (AMD EPYC).", "Together these used 17 vCPU-minutes."]}}